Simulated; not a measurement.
{"formula": "K2PaU2Se6", "space_group": "C2/m", "property": "magnetic ground state among collinear orders", "method": {"name": "r²SCAN+rVV10", "program": "dft", "known_error": "On compounds of Ce, Yb and the actinides in our tests, it told rightly whether a magnet has a net moment or is an antiferromagnet in 29 of 41, and gave moments to 30 of 43 that have no magnetic order. Its competing phases and elements may have used any of our builds. Put on one zero, their energies agreed within 0.13 meV per atom in nine of ten, but about one magnetic run in fifty ended in another state."}, "notes": ["The moments are spins alone, and a site's is that within a sphere whose radius is about 0.4 of its atom's shortest bond.", "A label such as Se1 counts that element's sites, in the structure's order.", "The values with spin–orbit coupling rest on a further run, with no atom moved and the spins started along c. All the others leave it out. A small change in an actinide's spin doesn't show that the coupling matters little.", "Few compounds of Pa have been made, so a missing competing phase is likelier than usual.", "A partly filled 5f shell has several states in r²SCAN, and a calculation can end in one that is up to 0.1 eV per atom above the lowest, with another gap and another ranking of the magnetic orders.", "The moments on protactinium and uranium are the spins alone, without the orbital moment, which opposes the spin and is usually as large or larger. The real moments on protactinium and uranium, and their order, may be quite different, or they may vanish.", "r²SCAN puts the filled 5f levels of protactinium and uranium too high and the empty ones too low, so the real gap may be much wider than r²SCAN's.", "The ground state's two gaps alone don't show whether spin–orbit coupling has inverted the bands.", "With spin–orbit coupling a gap in r²SCAN+rVV10 is usually too narrow, unless the bands are inverted, so it needn't be nearer the real one than the gap without."], "caution": "Some of these results are doubtful; see the notes after them.", "values": {"magnetic_order": "ferromagnetic", "kind_of_order_is_decided_in_this_method": false, "net_moment_μB_per_formula_unit": 7.0, "magnetisation_T": 0.23, "site_moments_μB": {"Pa": 1.09, "U": 2.59, "Se1": -0.04, "Se2": -0.04}, "with_spin_orbit": {"sizes_of_spin_moments_μB": {"Pa": 1.01, "U": 2.45}, "net_spin_moment_μB_per_formula_unit": 6.72}, "without_it_on_the_same_k_points": {"sizes_of_spin_moments_μB": {"Pa": 1.09, "U": 2.59}, "net_spin_moment_μB_per_formula_unit": 7.0}, "list_of_orders": [{"order": "parallel spins", "energy_meV_per_magnetic_atom": 0}, {"order": "spins opposed in none of the U–U pairs at 4.18 Å, none of the Pa–U pairs at 4.22 Å, none of the U–U pairs at 4.23 Å and all of the Pa–U pairs at 8.08 Å", "energy_meV_per_magnetic_atom": 0.0}, {"order": "spins opposed in none of the U–U pairs at 4.18 Å, 1/3 of the Pa–U pairs at 4.22 Å, half of the U–U pairs at 4.23 Å and all of the Pa–U pairs at 8.08 Å", "energy_meV_per_magnetic_atom": 12.3}, {"order": "spins opposed in all of the U–U pairs at 4.18 Å, 1/3 of the Pa–U pairs at 4.22 Å, half of the U–U pairs at 4.23 Å and half of the Pa–U pairs at 8.08 Å", "energy_meV_per_magnetic_atom": 16.6}]}, "structure": {"cell": {"a": 7.322, "b": 12.622, "c": 8.088, "beta": 107.56}, "sites": [["K", "4g", 0, 0.1683, 0], ["Pa", "2c", 0, 0, 0.5], ["U", "4h", 0, 0.3343, 0.5], ["Se", "4i", 0.2555, 0, 0.2902], ["Se", "8j", 0.2333, 0.164, 0.709]], "relaxed_in": "r²SCAN+rVV10", "starting_structure": "a calculated one from the Alexandria database"}, "ground_state": {"method": "r²SCAN+rVV10", "program": "dft", "energy_above_hull_meV_per_atom": 32}, "notes_on_the_results": {"notes": ["By their coarse meshes of k-points, the list's energies can be several meV off.", "The magnetic order is undecided, since the lowest states are too close to rank with confidence. One of them has opposed spins and no net moment, and the values are for another.", "This is the lowest state found from 14 collinear starts. The list's distances and energies, per Pa or U atom, are from rougher runs with fewer k-points, on the structure relaxed from parallel spins. With the full k-points, and relaxed only where that promised a gain, the best other state lies within 0.1 meV per Pa or U atom of it. The gap depends on the order: in r²SCAN+rVV10 and on the same k-points, another state, with opposed spins and no net moment, has a gap that is 0.09 eV wider. The list leaves out further states, from +24 up."]}}